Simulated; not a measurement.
{"formula": "K4(H3AsO4)(HSO4)2(SO4)", "space_group": "P-1", "property": "spin–orbit splittings at the band edges", "method": {"name": "r²SCAN with spin–orbit coupling", "program": "dft", "known_error": "In our tests on 11 semiconductors with no atom heavier than tellurium, r²SCAN's split-off energies were typically 5% under the measured ones (in Carrier and Wei, arXiv:cond-mat/0403409), while its gaps are usually too narrow, and its spin splittings have had only one test against measurement (Sakano et al., arXiv:1205.3005)."}, "notes": ["The bands, and so the gap, were made self-consistent with spin–orbit coupling, with no atom moved.", "The crystal has an inversion, which with time reversal keeps every level twofold, so no band's spins are split.", "But for a few atoms, the crystal's cell is nearly 2 copies of a smaller one. The smaller cell's bands and phonon branches are folded into this one's zone, so a gap may be direct, or a state or mode lie at Γ, only by that folding.", "Coordinates of k are in the reciprocal axes of the conventional cell.", "The remaining notes are on the crystal's structure and ground state.", "The gap in r²SCAN is typically 20 to 30% too narrow, by our tests."], "structure": {"cell": {"a": 8.896, "b": 10.113, "c": 10.69, "alpha": 72.57, "beta": 66.31, "gamma": 65.29}, "sites": [["K", "2i", 0.2167, 0.0456, 0.0063], ["K", "2i", 0.2323, 0.5726, 0.0951], ["K", "2i", 0.2441, 0.924, 0.3988], ["K", "2i", 0.2678, 0.479, 0.509], ["H", "2i", 0.1869, 0.4101, 0.8512], ["H", "2i", 0.2192, 0.7746, 0.8638], ["H", "2i", 0.2581, 0.2617, 0.2557], ["H", "2i", 0.3233, 0.1164, 0.6453], ["H", "2i", 0.3292, 0.7411, 0.6289], ["As", "2i", 0.4728, 0.8181, 0.7192], ["S", "2i", 0.0333, 0.6968, 0.7699], ["S", "2i", 0.0441, 0.1808, 0.6888], ["S", "2i", 0.4664, 0.3251, 0.8151], ["O", "2i", 0.0111, 0.1433, 0.8386], ["O", "2i", 0.0342, 0.5444, 0.7949], ["O", "2i", 0.06, 0.0606, 0.6304], ["O", "2i", 0.0726, 0.7205, 0.8821], ["O", "2i", 0.0778, 0.6772, 0.3507], ["O", "2i", 0.1412, 0.1969, 0.2343], ["O", "2i", 0.1677, 0.7202, 0.6351], ["O", "2i", 0.2253, 0.2071, 0.6211], ["O", "2i", 0.2739, 0.3194, 0.8851], ["O", "2i", 0.3129, 0.7988, 0.8739], ["O", "2i", 0.3325, 0.3092, 0.2654], ["O", "2i", 0.4282, 0.8241, 0.1412], ["O", "2i", 0.4442, 0.7591, 0.5992], ["O", "2i", 0.4771, 0.9863, 0.6819], ["O", "2i", 0.4721, 0.4381, 0.8698], ["O", "2i", 0.4992, 0.3606, 0.6655]], "relaxed_in": "r²SCAN", "starting_structure": "a calculated one from the Materials Project"}, "values": {"r²SCAN_gap_without_the_coupling_eV": 5.12, "r²SCAN_gap_with_the_coupling_eV": 5.12, "valence_top_at": "zone-boundary point k = (0.5, 0, 0)", "conduction_bottom_at": "Γ", "valence_spin_splitting_meV": 0, "valence_spin_splitting_coefficient_α_eV_Å": 0, "conduction_spin_splitting_meV": 0, "conduction_spin_splitting_coefficient_α_eV_Å": 0}, "ground_state": {"method": "r²SCAN", "program": "dft", "energy_above_hull_meV_per_atom": 0, "magnetic_order": "none"}, "notes_on_the_results": {"notes": ["Without the coupling, neither edge is a threefold level that lies clear of the other bands, so no split-off energy is given."]}, "run_times": {"this_property": ["r²SCAN+SOC single point with band energies (58 atoms, 18 k-points, with a search for the band edges over many further k-points): 66 s on 16 vCPUs (AMD EPYC)."]}}